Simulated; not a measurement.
{"formula": "Ti7O13", "space_group": "P-1", "property": "surface energy and band edges", "of": {"face": "(1 2 0)", "terminations": ["half a plane of O, with O at 0.24 Å beneath it as cut", "half a plane of O, with O at 0.24 Å beneath it as cut"]}, "method": {"name": "r²SCAN+U (U = 1.4 eV on Ti) on a slab", "program": "dft"}, "notes": ["The cut leaves half of one plane on each side, and a face that ends in a whole plane can have very different values.", "The cut breaks 12.6 Ti–O (1.85 to 2.12 Å) bonds per nm², for the two new faces together.", "The slab's two sides end in the same planes, but their atoms may lie differently, so its energy and stress are their means, and any pair of numbers has one for each.", "In the slab, the orbitals that have a U started from the crystal's own filling. The free atoms were slightly shaken. The outer ions' other fillings weren't searched, and one may lie lower.", "The slab is bare and stoichiometric. A learned potential (PET-OMat) chose its cut and starting positions, from which r²SCAN+U relaxed it.", "The remaining notes are on the crystal's structure and ground state.", "r²SCAN+U can choose the wrong magnetic order, or give one to a crystal that really has none.", "A U can give moments to a compound with one d electron that really has none, as it does the metal SrVO₃, and VO₂, whose ions really pair."], "caution": "Some of these results are doubtful; see the notes after them.", "structure": {"cell": {"a": 5.585, "b": 7.147, "c": 11.329, "alpha": 83.6, "beta": 89.39, "gamma": 71.47}, "sites": [["Ti", "1a", 0, 0, 0], ["Ti", "1c", 0, 0.5, 0], ["Ti", "2i", 0.2062, 0.2871, 0.5573], ["Ti", "2i", 0.2132, 0.7857, 0.5538], ["Ti", "2i", 0.2093, 0.4919, 0.2948], ["Ti", "2i", 0.215, 0.9963, 0.292], ["Ti", "2i", 0.3903, 0.2597, 0.8536], ["Ti", "2i", 0.3901, 0.7609, 0.8574], ["O", "2i", 0.0406, 0.4186, 0.8274], ["O", "2i", 0.0467, 0.5775, 0.5909], ["O", "2i", 0.1184, 0.7256, 0.9442], ["O", "2i", 0.132, 0.7357, 0.3773], ["O", "2i", 0.149, 0.8675, 0.7053], ["O", "2i", 0.2031, 0.0416, 0.4697], ["O", "2i", 0.2419, 0.9046, 0.1419], ["O", "2i", 0.291, 0.0273, 0.8944], ["O", "2i", 0.3153, 0.217, 0.2487], ["O", "2i", 0.3725, 0.3261, 0.011], ["O", "2i", 0.4372, 0.1844, 0.6858], ["O", "2i", 0.4529, 0.3464, 0.44], ["O", "2i", 0.5082, 0.4955, 0.7954]], "relaxed_in": "r²SCAN+U (U = 1.4 eV on Ti)", "starting_structure": "a measured one from the Crystallography Open Database", "slab": {"atoms": 160, "thickness_A": 13.5, "surface_cell": {"a": 11.19, "b": 11.33, "gamma": 86.5}}}, "values": {"mean_surface_energy_J_per_m2": null, "ionisation_energy_eV": null, "electron_affinity_eV": null}, "ground_state": {"method": "r²SCAN+U", "program": "dft", "energy_above_hull_meV_per_atom": 3, "magnetic_order": "ferrimagnetic", "kind_of_order_is_decided_in_this_method": false}, "notes_on_the_results": {"notes": ["The slab, or the cell that it's set against, may not have kept the crystal's state of spins and orbitals. So its figures are unreliable, and none is given as a value.", "The remaining notes are on the crystal's structure and ground state.", "The magnetic order is undecided, since the lowest states are too close to rank with confidence."], "on_the_method": {"known_error": "None applies, since it gives no value."}}, "run_times": {"this_property": ["The learned potential PET-OMat, first guess at the structure, which DFT may not use (40 atoms): 14 s on 4 vCPUs (AMD EPYC).", "The learned potential PET-OMat, screening and relaxations of candidate slabs, 6 runs: from 10 s (at most 96 atoms) to 8.1 min (at most 200 atoms, 11 faces) on 16 vCPUs (AMD EPYC), summing to 21 min.", "r²SCAN+U relaxation in a fixed cell, 4 runs (spin-polarised): from 4.3 min (40 atoms, 96 k-points, 8 steps) to 31 min (160 atoms, 4 k-points, cell with vacuum, 14 steps) on 16 vCPUs (AMD EPYC), summing to 62 min.", "r²SCAN+U relaxation in a fixed cell (160 atoms, 8 k-points, spin-polarised, cell with vacuum, 14 steps): 25 min on 32 vCPUs (AMD EPYC).", "r²SCAN+U single point, 5 runs (spin-polarised): from 97 s (40 atoms, 96 k-points) to 7.3 min (160 atoms, 9 k-points, cell with vacuum) on 16 vCPUs (AMD EPYC), summing to 23 min.", "r²SCAN+U single point, with its SCF unconverged, 2 runs (200 atoms, 12 k-points, spin-polarised, cell with vacuum): 3.6 to 5.9 h each on 32 vCPUs (Intel Xeon).", "r²SCAN+U single point, out of memory (200 atoms, 12 k-points, spin-polarised, cell with vacuum): 42 s on 32 vCPUs (Intel Xeon).", "r²SCAN+U single point with band energies, 2 runs (40 atoms, bands at 1 k-point, spin-polarised): 27 s (18 k-points) and 55 s (48 k-points) on 16 vCPUs (AMD EPYC).", "HSE06 single point with band energies (40 atoms, 18 k-points, bands at 5 k-points, spin-polarised): 4.0 min on 16 vCPUs (AMD EPYC).", "Together these used 346 vCPU-hours.", "These runs were for 4 cuts of its faces together."]}}